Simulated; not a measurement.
{"formula": "TiNb2Zn", "space_group": "P4mm", "property": "electric field gradients and quadrupole couplings", "method": {"name": "r²SCAN", "program": "dft", "known_error": "In our tests on 74 crystals, none a known magnet or with a U, 83 quadrupole couplings lay typically 10% from the measured ones, but small ones can be far off, and in four salts with nearly degenerate d orbitals Fe's Mössbauer splittings were mostly 1.6 to 3 times too large."}, "notes": ["The gradients are for atoms at rest. Vzz is the tensor's principal value of largest size. A coupling is the size of eQVzz/h, for the isotope's tabulated quadrupole moment Q (Stone, IAEA, INDC(NDS)-0833, 2021). A site's number counts its element's sites in the structure's order.", "The gradients are those of the magnetic state, whose order, uneven filling of the orbitals or slight distortion can give a site a gradient or an asymmetry that the structure's symmetry forbids. Where it makes a site's atoms differ, the largest is given. An NQR line leaves out the hyperfine field of that order, which would split it."], "caution": "Some of these results are doubtful; see the notes after them.", "structure": {"cell": {"a": 3.339, "c": 6.011}, "sites": [["Ti", "1a", 0, 0, 0], ["Nb", "1a", 0, 0, 0.4987], ["Nb", "1b", 0.5, 0.5, 0.2547], ["Zn", "1b", 0.5, 0.5, 0.7565]], "relaxed_in": "r²SCAN", "starting_structure": "a calculated one from the Alexandria database"}, "values": {"sites": {"Ti": {"Vzz_1e21_V_per_m2": 0.93, "asymmetry": 0.0, "isotope": "49Ti", "quadrupole_coupling_size_MHz": 5.57, "highest_NQR_line_MHz": 1.19}, "Nb1": {"Vzz_1e21_V_per_m2": 6.67, "asymmetry": 0.0, "Vzz_axis": "along c (towards a neighbouring Ti)", "isotope": "93Nb", "quadrupole_coupling_size_MHz": 51.6, "highest_NQR_line_MHz": 8.61}, "Nb2": {"Vzz_1e21_V_per_m2": 5.61, "asymmetry": 0.0, "Vzz_axis": "along c (towards a neighbouring Zn)", "isotope": "93Nb", "quadrupole_coupling_size_MHz": 43.4, "highest_NQR_line_MHz": 7.24}, "Zn": {"Vzz_1e21_V_per_m2": -3.41, "asymmetry": 0.0, "isotope": "67Zn", "quadrupole_coupling_size_MHz": 10.1, "highest_NQR_line_MHz": 3.02}}}, "ground_state": {"method": "r²SCAN", "program": "dft", "energy_above_hull_meV_per_atom": 59, "magnetic_order": "antiferromagnetic", "kind_of_order_is_decided_in_this_method": false}, "notes_on_the_results": {"notes": ["By Löwdin's projections, Nb1's d orbitals hold 4.57 electrons, and dxy + dx²−y² − (dxz + dyz)/2 − dz² is +0.04, with z along the axis of Vzz; Nb2's d orbitals hold 4.58 electrons, and dxy + dx²−y² − (dxz + dyz)/2 − dz² is 0.00, with z along the axis of Vzz. These counts move charge from anions to cations, so they compare only between sites with like neighbours, and to about 0.03 electron. A positive imbalance makes Vzz more positive, but uneven p orbitals, which aren't counted, often outweigh it.", "At Ti and Zn, a coarser mesh of k-points may change the gradient by up to a quarter, or by 0.04 × 10²¹ V/m² where it is small.", "The remaining notes are on the crystal's structure and ground state.", "The magnetic order is undecided, since the lowest states are too close to rank with confidence. Only some starts reach its moments, and DFT often gives such a metal moments that the real one lacks, so this one's may not be real."]}, "run_times": {"this_property": ["r²SCAN single point with electric field gradients, 2 runs (8 atoms, spin-polarised): 44 s (1,600 k-points) and 77 s (3,087 k-points) on 16 vCPUs (AMD EPYC).", "r²SCAN single point (8 atoms, 1,568 k-points, spin-polarised): 46 s on 16 vCPUs (AMD EPYC).", "Together these used 45 vCPU-minutes."]}}